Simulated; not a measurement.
{"formula": "NiS3O9", "space_group": "Cc", "property": "magnetic ground state among collinear orders", "method": {"name": "r²SCAN+U (U = 2.4 eV on Ni)", "program": "dft", "known_error": "On oxides and halides with a U in our tests, it told rightly whether a magnet has a net moment or is an antiferromagnet in 158 of 184, missed measured ordered moments by 0.3 μB on average, and gave an order to 10 of 11 that really have none. Its competing phases and elements may have used one too. Put on one zero, their energies agreed within 0.13 meV per atom in nine of ten, but about one magnetic run in fifty ended in another state."}, "notes": ["The moments are spins alone, and a site's is that within a sphere whose radius is about 0.4 of its atom's shortest bond.", "In our tests on oxides of divalent Mn or Ni, the gap in r²SCAN with a U was mostly too narrow, by up to 1.8 eV."], "caution": "Some of these results are doubtful; see the notes after them.", "structure": {"cell": {"a": 13.49, "b": 7.14, "c": 9.301, "beta": 126.18}, "sites": [["Ni", "4a", 0, 0.2507, 0], ["S", "4a", 0.1162, 0.435, 0.81], ["S", "4a", 0.2242, -0.034, 0.8054], ["S", "4a", 0.3537, 0.4674, 0.6361], ["O", "4a", 0.0817, 0.2849, 0.6876], ["O", "4a", 0.061, 0.4341, 0.9056], ["O", "4a", 0.1088, 0.3771, 0.2413], ["O", "4a", 0.1651, 0.0857, 0.1205], ["O", "4a", 0.2625, 0.4004, 0.9569], ["O", "4a", 0.2843, 0.3096, 0.6241], ["O", "4a", 0.3558, 0.0635, 0.4207], ["O", "4a", 0.3892, 0.4, 0.277], ["O", "4a", 0.4547, 0.4273, 0.6246]], "relaxed_in": "r²SCAN+U (U = 2.4 eV on Ni)", "starting_structure": "a calculated one from the Alexandria database"}, "values": {"magnetic_order": "antiferromagnetic", "kind_of_order_is_decided_in_this_method": true, "net_moment_μB_per_formula_unit": 0.0, "site_moments_μB": {"Ni": [1.74, -1.74]}, "list_of_orders": [{"order": "the ground state's order (spins opposed in all of the Ni–Ni pairs at 5.48 Å, all at 5.86 Å and none at 7.14 Å)", "energy_meV_per_magnetic_atom": -1.7}, {"order": "spins opposed in half of the Ni–Ni pairs at 5.48 Å, half at 5.86 Å and all at 7.14 Å", "energy_meV_per_magnetic_atom": -1.7}, {"order": "spins opposed in all of the Ni–Ni pairs at 5.48 Å, half at 5.86 Å and all at 7.14 Å", "energy_meV_per_magnetic_atom": -1.2}, {"order": "spins opposed in none of the Ni–Ni pairs at 5.48 Å, all at 5.86 Å and none at 7.14 Å", "energy_meV_per_magnetic_atom": -1.1}, {"order": "parallel spins", "energy_meV_per_magnetic_atom": 0}]}, "ground_state": {"method": "r²SCAN+U", "program": "dft", "energy_above_hull_meV_per_atom": 43}, "notes_on_the_results": {"notes": ["By their coarse meshes of k-points, the list's energies can be several meV off.", "The crystal's relaxation moved far from the starting structure.", "Spins are opposed in all of the Ni–Ni pairs at 5.48 Å and in all at 5.86 Å. The spins form alternating (001) layers, 3.8 Å apart.", "This is the lowest state found from ten collinear starts. The list's distances and energies, per Ni, are from rougher runs with fewer k-points, on the structure relaxed from parallel spins. With the full k-points, and relaxed only where that promised a gain, this state lies 1.7 meV per Ni below parallel spins. Relaxing this order promised next to no gain, so its structure is the one to which the parallel start relaxed. The list leaves out further states, from −0.9 up."]}}